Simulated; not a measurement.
{"formula": "CoPtTe4", "space_group": "P2/m", "property": "relaxed structure and formation energy", "method": {"name": "r²SCAN+rVV10", "program": "our DFT code", "known_error": "On layered crystals in our tests, it missed measured formation enthalpies by 0.08 eV per atom and volumes by 1.9% on average. Its competing phases and elements may have used any of our builds. Put on one zero, their energies agreed within 0.13 meV per atom in nine of ten, but about one magnetic run in fifty ended in another state."}, "notes": ["A learned potential took the relaxation's first steps, and DFT finished it. No distortion of lower symmetry was looked for, except any that an order of spins or orbitals brings, so the crystal may be unstable against one.", "The values with spin–orbit coupling rest on a further run, with no atom moved. All the others leave it out. In our tests on six compounds, our DFT code and VASP differed by 0.01 eV per atom on average in the coupling's effect on the formation energy.", "The hull is built from a list of measured and predicted phases of these elements, in the same method. Most of those were relaxed by a learned potential and then loosely by DFT, which in a few left the potential's cell as it was.", "In our tests the cohesive energies of 22 transition metals missed by 0.4 eV per atom on average, and a compound carries its elements' errors in proportion.", "The states at the Fermi level are averaged over about 0.1 eV.", "A label such as Te1 counts that element's sites, in the structure's order.", "The formation energy is relative to ferromagnetic fcc Co (lower in r²SCAN+rVV10 than its usual form), fcc Pt and trigonal Te.", "Our list of phases has no other structure of this formula, so none was compared."], "structure": {"cell": {"a": 5.35, "b": 3.91, "c": 6.814, "beta": 90.34}, "sites": [["Co", "1a", 0, 0, 0], ["Pt", "1f", 0, 0.5, 0.5], ["Te", "2m", 0.2502, 0, 0.319], ["Te", "2n", 0.2424, 0.5, 0.8474]], "relaxed_in": "r²SCAN+rVV10", "before_relaxation": {"source": "a calculated one from the Alexandria database", "space_group": "P2/m", "cell": {"a": 5.371, "b": 3.95, "c": 6.895, "beta": 90.29}, "sites": [["Co", "1a", 0, 0, 0], ["Pt", "1f", 0, 0.5, 0.5], ["Te", "2m", 0.2491, 0, 0.3173], ["Te", "2n", 0.2414, 0.5, 0.8485]]}}, "values": {"formation_energy_eV_per_atom": -0.31, "energy_above_hull_meV_per_atom": 7, "cohesive_energy_eV_per_atom": 3.83, "band_gap_eV": 0.0, "states_at_fermi_level_per_eV_per_atom": 0.27, "unenhanced_sommerfeld_coefficient_mJ_per_K2_per_mol_of_atoms": 0.65, "density_g_per_cm3": 8.91, "volume_Å3_per_atom": 23.75, "magnetic_order": "none", "formation_energy_with_spin_orbit_eV_per_atom": -0.297, "band_gap_with_spin_orbit_eV": 0.0, "states_at_fermi_level_with_spin_orbit_per_eV_per_atom": 0.25, "dimensions_of_bonding": 2, "is_polar": false, "nearest_neighbours_Å": {"Co–Te": 2.55, "Pt–Te": 2.67}, "neighbours": {"Co": "6 Te (2 at 2.55 and 4 at 2.57 Å) [CoTe₆ octahedron, angles 81 to 99°]", "Pt": "6 Te (4 at 2.67 and 2 at 2.69 Å) [PtTe₆ octahedron, angles 80 to 100°]", "Te1": "1 Co at 2.55 Å and 2 Pt at 2.67 Å", "Te2": "2 Co at 2.57 Å and 1 Pt at 2.69 Å"}, "shortest_distances_of_other_pairs_Å": {"Co–Co": 3.91, "Pt–Pt": 3.91, "Co–Pt": 3.93}, "lowest_mixture_of_other_formulas": [{"formula": "CoPt2Te6", "space_group": "P-31m", "share_of_atoms": 0.75, "formation_energy_eV_per_atom": -0.358, "structure_is_by_analogy": true}, {"formula": "CoTe2", "space_group": "Pnnm", "share_of_atoms": 0.25, "formation_energy_eV_per_atom": -0.192, "structure_is_from": "the Materials Project"}], "energy_above_that_mixture_meV_per_atom": 7}, "notes_on_the_results": {"notes": ["Through its 6 Te, Co shares edges with 2 Co and 4 Pt. Through its 6 Te, Pt shares edges with 4 Co and 2 Pt.", "The strongest bonds, judged by their lengths, form layers, and the shortest contact between those is Te–Te at 3.44 Å.", "The relaxed crystal is itself among the listed phases, one built by analogy with a form of NiCoTe₄.", "No lower state came from starting with parallel or opposed spins."]}, "run_times": {"relaxation_and_ground_state": ["The learned potential PET-OMat, first guess at the structure, which DFT may not use (6 atoms): 10 s on 4 vCPUs (AMD EPYC).", "Our DFT code, r²SCAN+rVV10 single point, 10 runs (6 atoms): from 9 s (224 k-points, light settings) to 21 s (200 k-points, spin-polarised, light settings) on 4 vCPUs (AMD EPYC), summing to 2.4 min.", "Our DFT code, r²SCAN+rVV10 single point, 10 runs (spin-polarised, light settings): from 9 s (6 atoms, 210 k-points) to 19 s (12 atoms, 100 k-points) on 16 vCPUs (AMD EPYC), summing to 2.4 min.", "Our DFT code, r²SCAN+rVV10 relaxation, 2 runs (6 atoms): 14 s (280 k-points, 7 steps) and 19 s (630 k-points, 6 steps) on 16 vCPUs (AMD EPYC).", "Our DFT code, r²SCAN+rVV10 single point with band energies (6 atoms, 280 k-points, bands at 420 k-points): 10 s on 16 vCPUs (AMD EPYC).", "Our DFT code, r²SCAN+rVV10 single point with density of states (6 atoms, 144 k-points, 1,152-point k-mesh for the density of states): 10 s on 16 vCPUs (AMD EPYC).", "Our DFT code, r²SCAN+rVV10+SOC single point with density of states (6 atoms, 144 k-points, 1,152-point k-mesh for the density of states): 34 s on 16 vCPUs (AMD EPYC).", "Together these used 71 vCPU-minutes."]}}